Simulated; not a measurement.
{"material": "Re₂P on Si(110)", "family": "metallic compounds on silicon and germanium", "design": {"semiconductor": "Si", "face": "(110)", "contact": "Re2P"}, "name": "Re₂P on Si(110)", "semiconductor": "Si", "semiconductor_face": "(110)", "contact": "Re2P", "contact_structure": "relaxed from COD 9009204", "contact_space_group": "Pnma", "spin": "none, so any magnetic order is left out", "terminating_element": null, "segregated_element": null, "method": "Periodic cells of alternating semiconductor and contact, each with two interfaces and its own orientation of the contact, which takes the strain. The learned potential PET-MAD chose each cell's endings and arrangement. Our DFT code then relaxed all but the semiconductor's middle in r²SCAN (PAW, 480 eV). A barrier joins r²SCAN's Fermi level to the bulk's HSE06 band edges through the electrostatic potential in that middle, with spin–orbit coupling in the valence edge. It and the interface energy are means of the cell's two interfaces. The interface energy is against the bulk semiconductor and the strained contact, whose strain energy is the learned potential's, at the chemical potentials given, and against the pure element for any added atoms. A relaxation has settled once its forces are under 0.12 eV/Å and the next step promises under 0.03 eV, or once they are under 0.35 eV/Å and two steps have gained under 0.03 eV.", "check_against_measurements": {"summary": "This method failed its comparison with measurements on such contacts. Against published barriers of 12 compound contacts on Si and Ge, half of them sputtered nitrides and most with one reading, it was 0.30 eV off (root mean square). The difference between two contacts was 0.36 eV off, which is worse than the 0.26 eV of predicting none, and had the right sign in only 7 of 18 pairs that differ by 0.2 eV or more. Three of the nitrides, including the worst miss, had an amorphous layer at the interface, which the calculation lacks, but it fails without them too. SiGe and interface energies are unchecked. So these values are this method's, and aren't known to be a real contact's.", "properties": {}}, "notes": ["every interface is clean and at 0 K; the search lets the outer 3 to 4 Å of each crystal mix, which for a reactive metal can take up most or all of the contact, as that may be only 11 Å thick", "the search is short and can miss the lowest arrangement, and the barriers have no image lowering or band bending", "the k-mesh is shifted to leave out the zone's centre, so states at a band's very edge aren't sampled; a negative barrier means that the Fermi level lies in the band, and its size is rough", "VASP supplied the band edges' small steps from the k-mesh to the true extrema, and the spin–orbit shift"], "electron_barrier_eV": 0.52, "hole_barrier_eV": 0.6, "hse06_band_gap_eV": 1.12, "interface_energy_J_per_m2": 1.24, "values_are": "means over the cells", "cells_without_a_result": 0, "barrier_standard_error_eV": 0.25, "barrier_standard_error_is": "from these cells' scatter", "chemical_potentials_against_the_elements_eV": {"Si": 0.0, "Re": -0.23, "P": -0.46}, "cells": [{"contact_face": "(001)", "contact_strains_percent": [-1.6, -2.1], "area_angstrom2": 62.8, "formula": "P32Re64Si74", "electron_barrier_eV": 0.77, "hole_barrier_eV": 0.35, "interface_energy_J_per_m2": 1.14, "k_mesh": [6, 2, 1], "largest_force_eV_per_angstrom": 0.092, "relaxation_settled": true, "thickest_mixed_layer_angstrom": 0.0, "contact_atoms": 96, "contact_atoms_over_3.6_angstrom_from_the_semiconductors": 72, "structure_from_the_learned_potential": {"lattice_angstrom": [[0.0, 5.44, 0.0], [-11.539, 0.0, 0.0], [-4.824, 2.628, 43.68]], "species": ["P", "P", "P", "P", "Re", "Re", "Re", "Re", "Re", "Re", "Re", "Re", "P", "P", "P", "P", "Re", "Re", "Re", "Re", "Si", "Si", "Si", "Si", "Si", "Si", "Si", "Si", "Si", "Si", "Si", "Si", "Si", "Si", "Si", "Si", "Si", "Si", "Si", "Si", "Si", "Si", "Si", "Si", "Si", "Si", "Si", "Si", "Si", "Si", "Si", "Si", "Si", "Si", "Si", "Si", "Si", "Si", "Si", "Si", "Si", "Si", "Si", "Si", "Si", "Si", "Si", "Si", "Si", "Si", "Si", "Si", "Si", "Si", "Si", "Si", "Si", "Si", "Si", "Si", "Si", "Si", "Si", "Si", "Si", "Si", "Si", "Si", "Si", "Si", "Si", "Si", "Si", "Si", "Re", "Re", "Re", "Re", "P", "P", "P", "P", "Re", "Re", "Re", "Re", "Re", "Re", "Re", "Re", "P", "P", "P", "P", "Re", "Re", "Re", "Re", "Re", "Re", "Re", "Re", "P", "P", "P", "P", "Re", "Re", "Re", "Re", "Re", "Re", "Re", "Re", "P", "P", "P", "P", "Re", "Re", "Re", "Re", "Re", "Re", "Re", "Re", "P", "P", "P", "P", "Re", "Re", "Re", "Re", "Re", "Re", "Re", "Re", "P", "P", "P", "P", "Re", "Re", "Re", "Re", "Re", "Re", "Re", "Re"], "cartesian_positions_angstrom": [[-4.31, 4.923, -15.248], [-7.21, 4.922, -15.248], [-1.392, 4.971, -15.188], [-10.128, 4.971, -15.189], [-1.439, 1.859, -14.893], [-10.076, 1.859, -14.893], [-4.322, 1.79, -14.837], [-7.194, 1.79, -14.836], [-11.529, 3.656, -13.595], [-2.894, 3.67, -13.598], [-8.626, 3.669, -13.599], [-5.76, 3.608, -13.528], [-2.81, 0.6, -13.191], [-8.708, 0.599, -13.19], [-5.76, 0.509, -13.192], [-11.528, 0.252, -12.318], [-1.428, 2.082, -11.989], [-10.089, 2.081, -11.987], [-4.324, 1.93, -11.993], [-7.196, 1.931, -11.993], [-2.999, 3.81, -11.16], [-8.524, 3.812, -11.161], [-5.761, 3.804, -11.048], [-11.528, 3.782, -10.961], [-5.76, 1.547, -9.876], [-7.761, 0.064, -9.74], [-3.762, 0.062, -9.741], [-1.8, 1.354, -9.636], [-9.725, 1.35, -9.636], [-11.533, 5.353, -9.248], [-5.762, 2.756, -7.803], [-7.665, 4.139, -7.756], [-3.86, 4.142, -7.754], [-1.958, 2.718, -7.699], [-9.571, 2.717, -7.699], [-11.533, 3.96, -7.458], [-1.956, 1.357, -5.772], [-9.575, 1.356, -5.771], [-5.766, 1.396, -5.826], [0.002, 0.038, -5.707], [-7.663, -0.004, -5.783], [-3.87, -0.002, -5.782], [0.0, 4.08, -3.846], [-7.693, 4.08, -3.846], [-3.846, 4.08, -3.846], [-9.616, 2.72, -3.846], [-5.77, 2.72, -3.846], [-1.923, 2.72, -3.846], [-9.616, 1.36, -1.923], [-5.77, 1.36, -1.923], [-1.923, 1.36, -1.923], [-7.693, 0.0, -1.923], [-3.846, 0.0, -1.923], [0.0, 0.0, -1.923], [-7.693, 4.08, 0.0], [-3.846, 4.08, 0.0], [0.0, 4.08, 0.0], [-5.77, 2.72, 0.0], [-1.923, 2.72, 0.0], [-9.616, 2.72, 0.0], [-5.77, 1.36, 1.923], [-1.923, 1.36, 1.923], [-9.616, 1.36, 1.923], [-3.846, 0.0, 1.923], [0.0, 0.0, 1.923], [-7.693, 0.0, 1.923], [-3.846, 4.08, 3.846], [0.0, 4.08, 3.846], [-7.693, 4.08, 3.846], [-1.923, 2.72, 3.846], [-9.616, 2.72, 3.846], [-5.77, 2.72, 3.846], [-1.926, 1.382, 5.813], [-9.647, 1.352, 5.77], [-5.745, 1.352, 5.768], [-0.024, -0.006, 5.781], [-7.697, 0.02, 5.727], [-3.83, -0.006, 5.78], [-7.698, 3.97, 7.516], [-5.745, 2.702, 7.7], [-9.653, 2.704, 7.701], [-0.024, 4.118, 7.741], [-3.833, 4.117, 7.738], [-1.928, 2.74, 7.78], [-7.699, 5.342, 9.344], [-9.507, 1.336, 9.634], [-5.889, 1.335, 9.634], [-11.468, 0.041, 9.718], [-3.932, 0.039, 9.714], [-1.933, 1.51, 9.831], [-1.925, 3.769, 11.012], [-7.703, 3.789, 11.047], [-4.663, 3.769, 11.115], [-10.738, 3.77, 11.118], [-0.501, 1.874, 11.942], [-3.357, 1.877, 11.942], [-9.166, 2.066, 11.954], [-6.232, 2.068, 11.954], [-7.699, 0.542, 12.994], [-4.848, 0.512, 13.093], [-10.55, 0.511, 13.095], [-1.929, 0.453, 13.151], [-1.928, 3.548, 13.491], [-7.698, 3.651, 13.558], [-4.793, 3.607, 13.562], [-10.602, 3.605, 13.563], [-3.366, 1.723, 14.788], [-0.486, 1.723, 14.788], [-9.131, 1.749, 14.796], [-6.26, 1.749, 14.797], [-0.486, 4.853, 15.209], [-6.258, 4.872, 15.208], [-3.373, 4.853, 15.209], [-9.14, 4.871, 15.208], [-7.699, 3.48, 16.378], [-10.58, 3.471, 16.375], [-1.929, 3.468, 16.358], [-4.817, 3.471, 16.375], [-7.699, 0.755, 17.087], [-10.584, 0.748, 17.084], [-1.929, 0.747, 17.086], [-4.815, 0.748, 17.084], [-9.144, 2.146, 18.224], [-0.488, 2.143, 18.22], [-3.372, 2.143, 18.22], [-6.256, 2.146, 18.224], [-9.141, 4.455, 18.624], [-0.487, 4.452, 18.621], [-3.37, 4.452, 18.621], [-6.256, 4.455, 18.624], [-7.7, 0.898, 19.916], [-10.586, 0.898, 19.914], [-1.929, 0.896, 19.915], [-4.814, 0.898, 19.913], [-7.701, 3.21, 20.311], [-10.585, 3.21, 20.31], [-1.93, 3.208, 20.31], [-4.815, 3.21, 20.309], [-9.143, 4.601, 21.453], [-0.488, 4.6, 21.452], [-3.372, 4.6, 21.45], [-6.257, 4.601, 21.452], [-9.142, 1.88, 22.182], [-0.484, 1.879, 22.182], [-3.369, 1.88, 22.179], [-6.257, 1.881, 22.179], [-7.699, 0.493, 23.327], [-10.583, 0.488, 23.328], [-1.927, 0.492, 23.327], [-4.813, 0.492, 23.321], [-7.7, 3.618, 23.72], [-10.583, 3.614, 23.722], [-1.927, 3.618, 23.72], [-4.813, 3.618, 23.714], [-9.142, 1.729, 25.014], [-0.483, 1.729, 25.014], [-3.368, 1.733, 25.011], [-6.256, 1.733, 25.011], [-9.14, 4.86, 25.42], [-0.488, 4.86, 25.421], [-3.368, 4.863, 25.405], [-6.261, 4.862, 25.405], [-7.7, 3.463, 26.547], [-10.584, 3.462, 26.55], [-1.929, 3.464, 26.547], [-4.814, 3.48, 26.54], [-7.673, 0.749, 27.274], [-10.583, 0.738, 27.277], [-1.954, 0.75, 27.273], [-4.813, 0.774, 27.246]]}, "structure_relaxed_in_r2scan": {"lattice_angstrom": [[0.0, 5.44, 0.0], [-11.539, 0.0, 0.0], [-4.817, 2.666, 43.638]], "species": ["P", "P", "P", "P", "Re", "Re", "Re", "Re", "Re", "Re", "Re", "Re", "P", "P", "P", "P", "Re", "Re", "Re", "Re", "Si", "Si", "Si", "Si", "Si", "Si", "Si", "Si", "Si", "Si", "Si", "Si", "Si", "Si", "Si", "Si", "Si", "Si", "Si", "Si", "Si", "Si", "Si", "Si", "Si", "Si", "Si", "Si", "Si", "Si", "Si", "Si", "Si", "Si", "Si", "Si", "Si", "Si", "Si", "Si", "Si", "Si", "Si", "Si", "Si", "Si", "Si", "Si", "Si", "Si", "Si", "Si", "Si", "Si", "Si", "Si", "Si", "Si", "Si", "Si", "Si", "Si", "Si", "Si", "Si", "Si", "Si", "Si", "Si", "Si", "Si", "Si", "Si", "Si", "Re", "Re", "Re", "Re", "P", "P", "P", "P", "Re", "Re", "Re", "Re", "Re", "Re", "Re", "Re", "P", "P", "P", "P", "Re", "Re", "Re", "Re", "Re", "Re", "Re", "Re", "P", "P", "P", "P", "Re", "Re", "Re", "Re", "Re", "Re", "Re", "Re", "P", "P", "P", "P", "Re", "Re", "Re", "Re", "Re", "Re", "Re", "Re", "P", "P", "P", "P", "Re", "Re", "Re", "Re", "Re", "Re", "Re", "Re", "P", "P", "P", "P", "Re", "Re", "Re", "Re", "Re", "Re", "Re", "Re"], "cartesian_positions_angstrom": [[-4.318, 4.92, -15.173], [-7.215, 4.92, -15.173], [-1.435, 4.938, -15.189], [-10.096, 4.938, -15.188], [-1.445, 1.802, -14.805], [-10.087, 1.802, -14.805], [-4.337, 1.793, -14.824], [-7.196, 1.793, -14.824], [-11.536, 3.69, -13.61], [-2.906, 3.663, -13.606], [-8.627, 3.663, -13.606], [-5.766, 3.612, -13.499], [-2.82, 0.532, -13.023], [-8.712, 0.533, -13.024], [-5.766, 0.526, -13.18], [-11.535, 0.572, -12.948], [-1.46, 2.139, -11.972], [-10.072, 2.139, -11.972], [-4.337, 1.949, -11.993], [-7.196, 1.949, -11.994], [-3.002, 3.819, -11.142], [-8.529, 3.819, -11.143], [-5.765, 3.846, -10.946], [-11.536, 3.864, -11.077], [-5.768, 1.639, -9.854], [-7.727, 0.06, -9.725], [-3.808, 0.059, -9.726], [-1.824, 1.333, -9.639], [-9.712, 1.333, -9.639], [-11.537, 5.374, -9.322], [-5.768, 2.768, -7.758], [-7.682, 4.134, -7.736], [-3.855, 4.134, -7.736], [-1.956, 2.699, -7.713], [-9.581, 2.699, -7.713], [-11.538, 3.968, -7.525], [-1.952, 1.359, -5.775], [-9.587, 1.359, -5.775], [-5.77, 1.379, -5.809], [0.0, 0.021, -5.734], [-7.678, -0.003, -5.776], [-3.861, -0.003, -5.776], [0.0, 4.08, -3.846], [-7.693, 4.08, -3.846], [-3.846, 4.08, -3.846], [-9.616, 2.72, -3.846], [-5.77, 2.72, -3.846], [-1.923, 2.72, -3.846], [-9.616, 1.36, -1.923], [-5.77, 1.36, -1.923], [-1.923, 1.36, -1.923], [-7.693, 0.0, -1.923], [-3.846, 0.0, -1.923], [0.0, 0.0, -1.923], [-7.693, 4.08, 0.0], [-3.846, 4.08, 0.0], [0.0, 4.08, 0.0], [-5.77, 2.72, 0.0], [-1.923, 2.72, 0.0], [-9.616, 2.72, 0.0], [-5.77, 1.36, 1.923], [-1.923, 1.36, 1.923], [-9.616, 1.36, 1.923], [-3.846, 0.0, 1.923], [0.0, 0.0, 1.923], [-7.693, 0.0, 1.923], [-3.846, 4.08, 3.846], [0.0, 4.08, 3.846], [-7.693, 4.08, 3.846], [-1.923, 2.72, 3.846], [-9.616, 2.72, 3.846], [-5.77, 2.72, 3.846], [-1.923, 1.371, 5.803], [-9.647, 1.35, 5.772], [-5.74, 1.349, 5.772], [-0.016, -0.012, 5.778], [-7.694, 0.013, 5.736], [-3.83, -0.011, 5.778], [-7.694, 3.948, 7.521], [-5.737, 2.68, 7.714], [-9.652, 2.679, 7.714], [-0.011, 4.114, 7.732], [-3.837, 4.115, 7.732], [-1.924, 2.749, 7.758], [-7.696, 5.343, 9.323], [-9.526, 1.3, 9.635], [-5.866, 1.3, 9.635], [-11.509, 0.024, 9.726], [-3.884, 0.024, 9.728], [-1.925, 1.611, 9.847], [-1.928, 3.816, 10.949], [-7.697, 3.823, 11.072], [-4.696, 3.778, 11.137], [-10.699, 3.779, 11.138], [-0.496, 1.907, 11.986], [-3.359, 1.906, 11.984], [-9.159, 2.096, 11.968], [-6.236, 2.096, 11.968], [-7.698, 0.522, 12.932], [-4.875, 0.489, 13.02], [-10.52, 0.489, 13.02], [-1.928, 0.482, 13.171], [-1.928, 3.567, 13.494], [-7.698, 3.645, 13.607], [-4.789, 3.616, 13.6], [-10.606, 3.616, 13.6], [-3.356, 1.745, 14.819], [-0.499, 1.745, 14.82], [-9.145, 1.754, 14.803], [-6.25, 1.754, 14.803], [-0.479, 4.872, 15.167], [-6.26, 4.891, 15.182], [-3.377, 4.872, 15.167], [-9.135, 4.891, 15.182], [-7.698, 3.495, 16.368], [-10.577, 3.499, 16.367], [-1.928, 3.504, 16.342], [-4.818, 3.498, 16.366], [-7.698, 0.779, 17.096], [-10.584, 0.776, 17.098], [-1.927, 0.78, 17.102], [-4.811, 0.776, 17.097], [-9.142, 2.163, 18.237], [-0.486, 2.165, 18.239], [-3.37, 2.165, 18.238], [-6.254, 2.163, 18.236], [-9.141, 4.463, 18.61], [-0.487, 4.465, 18.609], [-3.369, 4.465, 18.608], [-6.255, 4.464, 18.609], [-7.699, 0.923, 19.922], [-10.582, 0.923, 19.923], [-1.928, 0.926, 19.921], [-4.814, 0.924, 19.922], [-7.697, 3.225, 20.299], [-10.582, 3.226, 20.299], [-1.929, 3.228, 20.295], [-4.813, 3.227, 20.295], [-9.14, 4.622, 21.433], [-0.487, 4.62, 21.433], [-3.371, 4.62, 21.434], [-6.254, 4.622, 21.434], [-9.14, 1.9, 22.2], [-0.487, 1.9, 22.2], [-3.371, 1.901, 22.199], [-6.256, 1.901, 22.199], [-7.697, 0.505, 23.337], [-10.583, 0.506, 23.336], [-1.929, 0.504, 23.335], [-4.813, 0.503, 23.332], [-7.697, 3.641, 23.713], [-10.584, 3.643, 23.713], [-1.929, 3.641, 23.712], [-4.812, 3.641, 23.711], [-9.144, 1.744, 25.022], [-0.484, 1.743, 25.021], [-3.372, 1.74, 25.023], [-6.254, 1.74, 25.023], [-9.14, 4.881, 25.398], [-0.487, 4.882, 25.398], [-3.37, 4.879, 25.4], [-6.256, 4.879, 25.399], [-7.698, 3.488, 26.536], [-10.584, 3.493, 26.531], [-1.928, 3.488, 26.535], [-4.813, 3.492, 26.539], [-7.696, 0.772, 27.266], [-10.584, 0.776, 27.292], [-1.931, 0.772, 27.266], [-4.814, 0.769, 27.267]]}}, {"contact_face": "(001)", "contact_strains_percent": [4.5, -1.6], "area_angstrom2": 83.7, "formula": "P30Re54Si103", "electron_barrier_eV": 0.27, "hole_barrier_eV": 0.85, "interface_energy_J_per_m2": 1.34, "k_mesh": [6, 2, 1], "largest_force_eV_per_angstrom": 0.181, "relaxation_settled": true, "thickest_mixed_layer_angstrom": 0.7, "contact_atoms": 84, "contact_atoms_over_3.6_angstrom_from_the_semiconductors": 56, "structure_from_the_learned_potential": {"lattice_angstrom": [[0.0, 5.44, 0.0], [-15.386, 0.0, 0.0], [6.339, -2.474, 38.307]], "species": ["P", "P", "P", "P", "P", "Re", "Re", "Re", "Re", "Re", "Re", "Re", "Re", "Re", "Re", "P", "P", "P", "P", "P", "Re", "Re", "Re", "Si", "Si", "Si", "Si", "Si", "Si", "Si", "Si", "Si", "Si", "Si", "Si", "Si", "Si", "Si", "Si", "Si", "Si", "Si", "Si", "Si", "Si", "Si", "Si", "Si", "Si", "Si", "Si", "Si", "Si", "Si", "Si", "Si", "Si", "Si", "Si", "Si", "Si", "Si", "Si", "Si", "Si", "Si", "Si", "Si", "Si", "Si", "Si", "Si", "Si", "Si", "Si", "Si", "Si", "Si", "Si", "Si", "Si", "Si", "Si", "Si", "Si", "Si", "Si", "Si", "Si", "Si", "Si", "Si", "Si", "Si", "Si", "Si", "Si", "Si", "Si", "Si", "Si", "Si", "Si", "Si", "Si", "Si", "Si", "Si", "Si", "Si", "Si", "Si", "Si", "Si", "Si", "Si", "Si", "Si", "Re", "Si", "Si", "Si", "Si", "Si", "Si", "Si", "Si", "P", "P", "P", "P", "P", "Re", "Re", "Re", "Re", "Re", "Re", "Re", "P", "Re", "P", "Re", "Re", "P", "P", "P", "Re", "Re", "Re", "Re", "Re", "Re", "Re", "Re", "Re", "Re", "P", "P", "P", "P", "P", "Re", "Re", "Re", "Re", "Re", "Re", "Re", "Re", "Re", "Re", "P", "P", "P", "P", "P", "Re", "Re", "Re", "Re", "Re", "Re", "Re", "Re", "Re", "Re"], "cartesian_positions_angstrom": [[-3.823, 4.166, -15.04], [-0.737, 4.169, -15.074], [-6.92, 4.164, -15.046], [-10.041, 4.067, -14.909], [-13.017, 4.069, -14.93], [-13.036, 0.96, -14.738], [-10.02, 0.959, -14.72], [-0.798, 1.053, -14.69], [-6.859, 1.049, -14.666], [-3.826, 1.064, -14.612], [-8.366, 2.957, -13.387], [-14.687, 2.959, -13.407], [-5.37, 2.907, -13.358], [-2.285, 2.911, -13.367], [-11.536, 2.845, -13.298], [-8.468, 0.019, -13.176], [-14.586, 0.019, -13.193], [-2.318, 5.304, -13.069], [-5.34, 5.301, -13.057], [-11.536, 0.616, -12.96], [-6.861, 1.11, -11.847], [-0.801, 1.113, -11.861], [-3.827, 1.205, -11.735], [-0.377, 3.968, -11.513], [-7.295, 3.968, -11.49], [-13.266, 2.86, -11.455], [-9.8, 2.862, -11.448], [-11.532, 4.484, -11.37], [-5.205, 3.111, -10.884], [-2.458, 3.111, -10.889], [-3.828, 4.889, -9.866], [-7.823, 5.454, -9.716], [-15.233, 5.442, -9.726], [-5.611, 1.116, -9.607], [-2.046, 1.117, -9.613], [-13.415, 1.48, -9.554], [-9.656, 1.475, -9.55], [-11.537, 0.144, -9.36], [-5.742, 2.648, -7.756], [-1.934, 2.643, -7.758], [-7.621, 4.109, -7.757], [-0.057, 4.107, -7.758], [-3.836, 4.004, -7.684], [-9.572, 2.789, -7.635], [-13.496, 2.787, -7.635], [-11.534, 4.086, -7.587], [-13.488, 1.364, -5.762], [-9.583, 1.366, -5.762], [-5.764, 1.359, -5.779], [-1.92, 1.358, -5.778], [-11.536, 0.044, -5.723], [-7.664, -0.009, -5.787], [-3.843, -0.01, -5.793], [-0.022, -0.01, -5.788], [-11.539, 4.08, -3.846], [-7.693, 4.08, -3.846], [-3.846, 4.08, -3.846], [0.0, 4.08, -3.846], [-9.616, 2.72, -3.846], [-5.77, 2.72, -3.846], [-1.923, 2.72, -3.846], [-13.462, 2.72, -3.846], [-9.616, 1.36, -1.923], [-5.77, 1.36, -1.923], [-1.923, 1.36, -1.923], [-13.462, 1.36, -1.923], [-7.693, 0.0, -1.923], [-3.846, 0.0, -1.923], [0.0, 0.0, -1.923], [-11.539, 0.0, -1.923], [-7.693, 4.08, 0.0], [-3.846, 4.08, 0.0], [0.0, 4.08, 0.0], [-11.539, 4.08, 0.0], [-5.77, 2.72, 0.0], [-1.923, 2.72, 0.0], [-13.462, 2.72, 0.0], [-9.616, 2.72, 0.0], [-5.77, 1.36, 1.923], [-1.923, 1.36, 1.923], [-13.462, 1.36, 1.923], [-9.616, 1.36, 1.923], [-3.846, 0.0, 1.923], [0.0, 0.0, 1.923], [-11.539, 0.0, 1.923], [-7.693, 0.0, 1.923], [-3.846, 4.08, 3.846], [0.0, 4.08, 3.846], [-11.539, 4.08, 3.846], [-7.693, 4.08, 3.846], [-1.923, 2.72, 3.846], [-13.462, 2.72, 3.846], [-9.616, 2.72, 3.846], [-5.77, 2.72, 3.846], [-1.922, 1.375, 5.796], [-13.487, 1.345, 5.759], [-9.619, 1.336, 5.737], [-5.757, 1.362, 5.774], [-0.02, -0.017, 5.793], [-11.554, -0.002, 5.757], [-7.688, 0.009, 5.754], [-3.834, -0.001, 5.798], [-11.541, 4.022, 7.632], [-9.615, 2.702, 7.632], [-5.791, 2.754, 7.679], [-7.711, 4.078, 7.655], [-13.478, 2.712, 7.672], [-3.839, 4.089, 7.747], [-0.012, 4.083, 7.749], [-1.918, 2.692, 7.775], [-9.638, 1.271, 9.484], [-13.406, 1.271, 9.525], [-11.518, 5.331, 9.553], [-5.85, 1.389, 9.58], [-7.733, 5.369, 9.609], [-15.36, 5.418, 9.716], [-4.004, 5.387, 9.737], [-1.9, 1.394, 9.768], [-3.744, 1.996, 11.304], [-9.739, 2.391, 11.512], [-13.161, 2.415, 11.533], [-8.007, 4.022, 11.535], [-11.437, 4.073, 11.542], [-14.904, 4.027, 11.592], [-4.727, 4.226, 11.666], [-6.24, 2.313, 11.72], [-1.583, 2.634, 12.033], [-9.78, 0.874, 13.15], [-12.976, 0.902, 13.177], [-3.625, 0.762, 13.221], [-0.661, 0.879, 13.242], [-6.66, 0.859, 13.295], [-9.762, 4.074, 13.408], [-13.009, 4.098, 13.451], [-6.584, 4.066, 13.499], [-3.523, 3.952, 13.692], [-0.656, 4.084, 13.726], [-11.354, 0.554, 14.881], [-8.278, 0.532, 14.937], [-11.358, 2.897, 14.96], [-14.434, 0.561, 14.984], [-8.24, 2.872, 15.011], [-5.114, 0.49, 15.032], [-2.133, 0.484, 15.078], [-14.437, 2.879, 15.093], [-5.141, 2.823, 15.116], [-2.072, 2.796, 15.306], [-9.812, 4.117, 16.281], [-12.869, 4.136, 16.312], [-6.714, 4.102, 16.341], [-3.653, 4.104, 16.46], [-0.539, 4.141, 16.465], [-12.882, 1.447, 17.123], [-0.572, 1.445, 17.201], [-3.638, 1.426, 17.211], [-6.715, 1.427, 17.14], [-9.798, 1.438, 17.094], [-11.336, 0.084, 18.166], [-14.397, 0.088, 18.234], [-2.098, 0.081, 18.294], [-5.197, 0.072, 18.249], [-8.272, 0.081, 18.191], [-11.335, 3.199, 18.566], [-14.399, 3.199, 18.62], [-2.104, 3.198, 18.662], [-5.196, 3.187, 18.62], [-8.265, 3.191, 18.569], [-12.862, 1.313, 19.904], [-0.55, 1.302, 19.952], [-3.652, 1.298, 19.958], [-6.735, 1.296, 19.913], [-9.805, 1.303, 19.884], [-12.862, 4.426, 20.266], [-0.562, 4.415, 20.312], [-3.653, 4.412, 20.33], [-6.733, 4.409, 20.284], [-9.797, 4.412, 20.243], [-11.334, 3.079, 21.367], [-14.386, 3.081, 21.395], [-2.1, 3.058, 21.404], [-5.202, 3.051, 21.387], [-8.278, 3.059, 21.357], [-11.35, 0.375, 22.117], [-14.398, 0.374, 22.136], [-2.134, 0.35, 22.155], [-5.186, 0.331, 22.133], [-8.238, 0.352, 22.122]]}, "structure_relaxed_in_r2scan": {"lattice_angstrom": [[0.0, 5.44, 0.0], [-15.386, 0.0, 0.0], [6.353, -2.402, 38.287]], "species": ["P", "P", "P", "P", "P", "Re", "Re", "Re", "Re", "Re", "Re", "Re", "Re", "Re", "Re", "P", "P", "P", "P", "P", "Re", "Re", "Re", "Si", "Si", "Si", "Si", "Si", "Si", "Si", "Si", "Si", "Si", "Si", "Si", "Si", "Si", "Si", "Si", "Si", "Si", "Si", "Si", "Si", "Si", "Si", "Si", "Si", "Si", "Si", "Si", "Si", "Si", "Si", "Si", "Si", "Si", "Si", "Si", "Si", "Si", "Si", "Si", "Si", "Si", "Si", "Si", "Si", "Si", "Si", "Si", "Si", "Si", "Si", "Si", "Si", "Si", "Si", "Si", "Si", "Si", "Si", "Si", "Si", "Si", "Si", "Si", "Si", "Si", "Si", "Si", "Si", "Si", "Si", "Si", "Si", "Si", "Si", "Si", "Si", "Si", "Si", "Si", "Si", "Si", "Si", "Si", "Si", "Si", "Si", "Si", "Si", "Si", "Si", "Si", "Si", "Si", "Si", "Re", "Si", "Si", "Si", "Si", "Si", "Si", "Si", "Si", "P", "P", "P", "P", "P", "Re", "Re", "Re", "Re", "Re", "Re", "Re", "P", "Re", "P", "Re", "Re", "P", "P", "P", "Re", "Re", "Re", "Re", "Re", "Re", "Re", "Re", "Re", "Re", "P", "P", "P", "P", "P", "Re", "Re", "Re", "Re", "Re", "Re", "Re", "Re", "Re", "Re", "P", "P", "P", "P", "P", "Re", "Re", "Re", "Re", "Re", "Re", "Re", "Re", "Re", "Re"], "cartesian_positions_angstrom": [[-3.826, 4.108, -15.063], [-0.736, 4.087, -15.053], [-6.932, 4.081, -15.04], [-10.041, 4.008, -14.932], [-13.04, 4.013, -14.947], [-13.067, 0.908, -14.738], [-10.021, 0.906, -14.731], [-0.79, 0.985, -14.691], [-6.87, 0.985, -14.675], [-3.83, 1.004, -14.619], [-8.376, 2.897, -13.39], [-14.686, 2.904, -13.395], [-5.355, 2.841, -13.386], [-2.311, 2.843, -13.388], [-11.541, 2.79, -13.301], [-8.47, -0.004, -13.165], [-14.591, -0.011, -13.161], [-2.342, 5.249, -13.076], [-5.327, 5.249, -13.072], [-11.543, 0.535, -12.986], [-6.827, 1.071, -11.856], [-0.843, 1.07, -11.86], [-3.834, 1.176, -11.738], [-0.372, 3.941, -11.511], [-7.309, 3.946, -11.508], [-13.25, 2.833, -11.461], [-9.824, 2.831, -11.464], [-11.537, 4.461, -11.352], [-5.227, 3.092, -10.91], [-2.456, 3.096, -10.912], [-3.84, 4.868, -9.836], [-7.86, 5.475, -9.745], [-15.212, 5.472, -9.745], [-5.62, 1.092, -9.618], [-2.06, 1.095, -9.623], [-13.409, 1.499, -9.527], [-9.664, 1.5, -9.529], [-11.537, 0.166, -9.357], [-5.749, 2.626, -7.763], [-1.934, 2.625, -7.763], [-7.621, 4.116, -7.787], [-0.064, 4.115, -7.786], [-3.841, 3.991, -7.668], [-9.584, 2.816, -7.624], [-13.487, 2.815, -7.623], [-11.536, 4.122, -7.572], [-13.499, 1.373, -5.763], [-9.575, 1.374, -5.764], [-5.769, 1.355, -5.774], [-1.919, 1.355, -5.774], [-11.537, 0.07, -5.714], [-7.662, -0.02, -5.798], [-3.844, -0.01, -5.788], [-0.026, -0.02, -5.798], [-11.539, 4.08, -3.846], [-7.693, 4.08, -3.846], [-3.846, 4.08, -3.846], [0.0, 4.08, -3.846], [-9.616, 2.72, -3.846], [-5.77, 2.72, -3.846], [-1.923, 2.72, -3.846], [-13.462, 2.72, -3.846], [-9.616, 1.36, -1.923], [-5.77, 1.36, -1.923], [-1.923, 1.36, -1.923], [-13.462, 1.36, -1.923], [-7.693, 0.0, -1.923], [-3.846, 0.0, -1.923], [0.0, 0.0, -1.923], [-11.539, 0.0, -1.923], [-7.693, 4.08, 0.0], [-3.846, 4.08, 0.0], [0.0, 4.08, 0.0], [-11.539, 4.08, 0.0], [-5.77, 2.72, 0.0], [-1.923, 2.72, 0.0], [-13.462, 2.72, 0.0], [-9.616, 2.72, 0.0], [-5.77, 1.36, 1.923], [-1.923, 1.36, 1.923], [-13.462, 1.36, 1.923], [-9.616, 1.36, 1.923], [-3.846, 0.0, 1.923], [0.0, 0.0, 1.923], [-11.539, 0.0, 1.923], [-7.693, 0.0, 1.923], [-3.846, 4.08, 3.846], [0.0, 4.08, 3.846], [-11.539, 4.08, 3.846], [-7.693, 4.08, 3.846], [-1.923, 2.72, 3.846], [-13.462, 2.72, 3.846], [-9.616, 2.72, 3.846], [-5.77, 2.72, 3.846], [-1.922, 1.382, 5.802], [-13.483, 1.347, 5.76], [-9.618, 1.338, 5.737], [-5.756, 1.365, 5.773], [-0.017, -0.014, 5.795], [-11.551, -0.0, 5.76], [-7.687, 0.01, 5.757], [-3.831, -0.001, 5.796], [-11.54, 4.028, 7.638], [-9.618, 2.701, 7.634], [-5.787, 2.762, 7.674], [-7.714, 4.079, 7.66], [-13.473, 2.711, 7.673], [-3.834, 4.104, 7.759], [-0.007, 4.091, 7.754], [-1.913, 2.7, 7.782], [-9.643, 1.28, 9.493], [-13.4, 1.274, 9.524], [-11.512, 5.315, 9.58], [-5.853, 1.397, 9.563], [-7.735, 5.371, 9.616], [-15.351, 5.418, 9.725], [-3.977, 5.422, 9.729], [-1.876, 1.42, 9.783], [-3.769, 1.997, 11.294], [-9.71, 2.369, 11.541], [-13.178, 2.413, 11.534], [-8.007, 4.033, 11.558], [-11.436, 4.049, 11.59], [-14.95, 4.024, 11.607], [-4.648, 4.25, 11.653], [-6.214, 2.357, 11.701], [-1.59, 2.649, 12.0], [-9.77, 0.87, 13.17], [-12.976, 0.887, 13.14], [-3.62, 0.826, 13.223], [-0.667, 0.895, 13.23], [-6.66, 0.862, 13.238], [-9.731, 4.066, 13.408], [-13.067, 4.084, 13.436], [-6.542, 4.067, 13.472], [-3.503, 3.978, 13.687], [-0.681, 4.078, 13.735], [-11.403, 0.548, 14.878], [-8.214, 0.523, 14.936], [-11.372, 2.902, 14.955], [-14.442, 0.553, 14.972], [-8.224, 2.865, 15.051], [-5.139, 0.486, 15.01], [-2.12, 0.492, 15.055], [-14.45, 2.869, 15.13], [-5.13, 2.825, 15.122], [-2.085, 2.799, 15.34], [-9.809, 4.132, 16.254], [-12.874, 4.142, 16.304], [-6.701, 4.109, 16.33], [-3.67, 4.113, 16.453], [-0.529, 4.145, 16.467], [-12.864, 1.467, 17.098], [-0.563, 1.462, 17.179], [-3.645, 1.45, 17.19], [-6.726, 1.448, 17.123], [-9.801, 1.465, 17.075], [-11.328, 0.09, 18.172], [-14.381, 0.098, 18.221], [-2.097, 0.101, 18.28], [-5.204, 0.08, 18.228], [-8.282, 0.081, 18.176], [-11.324, 3.2, 18.554], [-14.387, 3.209, 18.605], [-2.102, 3.218, 18.646], [-5.201, 3.194, 18.614], [-8.27, 3.19, 18.567], [-12.849, 1.302, 19.889], [-0.547, 1.306, 19.929], [-3.654, 1.294, 19.939], [-6.737, 1.293, 19.9], [-9.804, 1.304, 19.868], [-12.86, 4.415, 20.263], [-0.568, 4.414, 20.3], [-3.654, 4.396, 20.292], [-6.729, 4.398, 20.262], [-9.789, 4.412, 20.235], [-11.319, 3.071, 21.358], [-14.395, 3.069, 21.38], [-2.11, 3.04, 21.394], [-5.199, 3.034, 21.38], [-8.268, 3.043, 21.355], [-11.337, 0.367, 22.094], [-14.384, 0.369, 22.102], [-2.12, 0.342, 22.109], [-5.188, 0.33, 22.107], [-8.246, 0.341, 22.092]]}}], "notes_on_the_results": {"notes": ["the chemical potentials given are in the middle of the range that the two crystals allow; the search could add or remove atoms at those, as if from a reservoir, and the interface energy includes what that gained; had the two crystals been their only source, with pure elements left over, the same cells would give about 1.3 J/m², or less if those elements reacted in turn"]}, "run_times": ["structure search with the learned potential PET-MAD, 2 runs (170 to 187 atoms): 1,253 to 1,484 s each on 16 vCPUs (AMD EPYC).", "r²SCAN relaxation in our DFT code, 2 runs (170 to 187 atoms): 645 to 689 s each on 16 vCPUs (Intel Xeon).", "r²SCAN single point in our DFT code (170 atoms): 940 s on 16 vCPUs (Intel Xeon).", "r²SCAN single point in our DFT code (187 atoms): 160 s on 16 vCPUs (AMD EPYC)."]}